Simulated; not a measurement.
{"property": "capture of carriers at a defect's level", "host": "zinc-blende GaAs", "formula": "GaAs", "space_group": "F-43m", "defect": "As on a site of Ga next to a vacancy of Ga", "symbol": "As_Ga–v_Ga", "level": "(-1/-2)", "series": ["Capture at the levels of As_Ga–v_Ga in zinc-blende GaAs", "Capture at the (-1/-2) level of As_Ga in zinc-blende GaAs, alone and with a neighbouring defect", "Capture at the (-1/-2) level of v_Ga in zinc-blende GaAs, alone and with a neighbouring defect"], "method": "Every value is calculated by DFT, and not measured, in our plane-wave PAW DFT code. Each is under its method's name: the screened hybrid HSE06; DD-r²SCAN, which is r²SCAN with a share of 1/ε∞ = 0.086 of unscreened exact exchange; the middle-range hybrid HISS; or plain r²SCAN, whose gap is too narrow. The cell has 216 sites, on r²SCAN's lattice, with one mean-value k-point and smooth cutoffs centred on 300 eV (HSE06 and HISS) and 360 eV (DD-r²SCAN and r²SCAN). The defect's runs and the band edges take large frozen cores for As. Each charge's start came from a search of many sites, shapes and spins in r²SCAN and HSE06, on an earlier build. HSE06 relaxed those starts. To find two states that a downhill path joins, one charge's structure is then given the other charge and relaxed. Each method relaxed both states at those spins, and followed each along the line through the minima, with closed shells kept unpolarised. Lower electronic states were searched for at both minima's structures, and not at the other points. The points take a looser SCF tolerance than the default, which moved a test's energy by under 0.2 meV. Where the carrier leaves its orbital on the defect, the difference of the two curves is extended as a straight line. Levels have Kumagai and Oba's correction (Phys. Rev. B 89, 195205), and count from that method's own band edges. The ions beyond the cell are added, as a second vibration that a point charge displaces, to the relaxation energies, Huang–Rhys factors, light, barriers and cross-sections. Cross-sections follow Alkauskas, Yan and Van de Walle (Phys. Rev. B 90, 075202), on each method's anharmonic curves. All take HSE06's electron–phonon coupling with the bands within 26 meV of the edge, uncorrected for the cell's charge, and a point charge's Sommerfeld factor at HSE06's harmonic mean mass. That analysis is by our own code. There is no spin–orbit coupling, dispersion term, vibrational entropy or narrowing of the gap by vibrations.", "lab_check": {"result": "This kind missed most of the marks that were set before it was compared with measurements. Only its levels passed. The figures are HSE06's, mostly for Si, Ge and GaN, and no gate oxide or silicon nitride was checked.", "levels": "Passed in HSE06 and DD-r²SCAN, and missed in the other two. 55 of 57 were found, and missed by 0.13 eV on average (10% of the gap), and by up to 0.67. DD-r²SCAN's missed by 0.13, HISS's by 0.18 and r²SCAN's by 0.28. Differences within a host missed by 0.14 eV, which is 90% of their mean size, though those over 0.2 eV had the right sign in 93% of pairs. The only three in oxides (Ga₂O₃ and ZnO) were all about 0.4 eV too shallow (34 to 71% of their depth). HSE06's gaps of GaN and AlN are 8% too narrow, and the other hybrids' 5 to 16% too wide. Oxides' gaps may be further off.", "relaxation_energies": "Missed. 20 were too large by 0.17 eV on average (53% of the measured mean), as an offset and not a factor, and the other hybrids' were larger still. In GaN about 0.07 eV of that comes from how the measured ones are defined. Changes within a host were good to 28%, and those over 0.1 eV had the right sign in 96% of pairs. Ten phonon energies were 37% too low, largely as they leave out the ions beyond the cell.", "light": "Missed. All 16 energies were too low, by 0.45 eV on average (17%; DD-r²SCAN's missed by 12% and HISS's by 11%) and by up to 1.3 in ZnO, though changes over 0.2 eV within a host all had the right sign. Ten widths in GaN were within 11% on average, but their order was unreliable.", "cross_sections": "Missed badly. 30 of 44 got a value. The 16 that release under three times their relaxation energy were off by a median factor of 10, and by up to 10⁵. The other 14 were off by a median factor of about 6,000, and by up to 10¹⁰ or more, nearly all too low, as were all 7 at attractive centres.", "barriers": "Missed. The cross-sections' own had a value for only 11, which missed by 0.02 eV on average, or as much as their size. Of the 16 classical barriers on the curves, 8 were under 0.1 eV, and the rest were 0.12 to 2.3 eV. So a high barrier or a small cross-section here doesn't show that the real capture is slow."}, "known_error": "A random sample, of 69 levels of 25 defects, was repeated in HSE06 in a cell about twice as large, at one k-point. In gaps over 2 eV the levels moved by 0.3% of the gap on average, the relaxation energies by 1.5% of their mean and the barriers by 5% of theirs. In narrower gaps those were 1.3%, 7% and 27%, the last mostly in a few cases. Cross-sections typically moved under twofold, but at worst by over 10⁵ (in Ge). By the later, fuller set of those repeats, about one in nine distances between the minima, and one in seven Huang–Rhys factors, moved by 10% or more. Searching 26 crossings in all coordinates changed their barriers by about 20% of their mean, and lowered 5 by over 0.1 eV. In a small cell, VASP's HSE06 repeated 172 sums of the two relaxation energies to 0.3% of their mean in the wider gaps, and to 0.5% in the narrower. In one more it ended in another electronic state, and was 55% higher. A barrier that rests on an extended curve is rough. Searching 61 defects again, with three times the random moves, found a lower state at 7 of their 183 stable charges (4%).", "definitions": "Q is the mass-weighted distance along the straight line from the higher charge's minimum (x = 0) to the lower's (x = 1). A charge's relaxation energy is its energy at the other's structure above its own minimum. Its phonon energy is from the cell's curvature along Q about that minimum, and its Huang–Rhys factor counts the phonons in its relaxation. A barrier on the curves is the least classical energy at which the two states meet, with the carrier at its band's edge. Tunnelling or a crossing off the line can make a real activation energy far lower, and a repulsive centre's field adds to it. Marcus's is (released − λ)²/4λ, for the mean relaxation energy λ, where the two are within twofold. A capture is inverted if it releases more than the final charge's relaxation energy. Light's energies are vertical ones, between the level and that band's edge. They're given where they lie in the gap and both charges keep the carrier on the defect, and don't show that it glows. A width is at half height, for a Gaussian. It takes one vibration along the line for all those in the cell, and so is narrower than they would give wherever soft and stiff ones both take part. A cross-section is for direct capture by many phonons alone, into one final structure, and is the coefficient over √(3kT/m), with the density-of-states mass. It leaves out capture through excited or hydrogen-like states, other vibrations, Auger capture and light, so a real one can be far larger. The carrier is taken to be in its band, though many oxides trap holes by themselves. A host's atom between the sites, with an empty site beside it, has sometimes just swung aside by about 1 Å, with its bonds whole. A small v is a vacancy.", "notes_with_values_in_HSE06_unless_they_name_another_method": ["Some of these results are doubtful; see the notes after them."], "band_gap_eV": {"HSE06": 1.35, "DD-r²SCAN": 1.35, "HISS": 1.72, "r²SCAN": 0.96}, "level_above_valence_band_eV": {"HSE06": 1.25, "DD-r²SCAN": 1.17, "HISS": 1.46, "r²SCAN": 0.94}, "distance_between_the_minima_u½Å": {"HSE06": 2.13, "DD-r²SCAN": 2.17, "HISS": 2.21, "r²SCAN": 2.09}, "longest_move_of_an_atom_Å": {"HSE06": 0.1, "DD-r²SCAN": 0.11, "HISS": 0.11, "r²SCAN": 0.1}, "part_of_each_relaxation_energy_from_ions_beyond_the_cell_eV": 0.01, "states": [{"charge": -1, "net_spin_μB": 0, "structure_in_HSE06": "One As lies on a 4-fold site of Ga, with 4 As at 2.48 to 2.49 Å. A 4-fold site of Ga is empty, 3.95 Å from the As.", "relaxation_energy_eV": {"HSE06": 0.16, "DD-r²SCAN": 0.17, "HISS": 0.19, "r²SCAN": 0.14}, "phonon_energy_meV": {"HSE06": 17, "DD-r²SCAN": 17, "HISS": 18, "r²SCAN": 16}, "Huang_Rhys_factor": {"HSE06": 9.2, "DD-r²SCAN": 9.5, "HISS": 10.0, "r²SCAN": 8.5}}, {"charge": -2, "net_spin_μB": 1, "structure_in_HSE06": "One As lies on a 4-fold site of Ga, with 4 As at 2.50 to 2.58 Å. A 4-fold site of Ga is empty, 3.96 Å from the As.", "relaxation_energy_eV": {"HSE06": 0.15, "DD-r²SCAN": 0.16, "HISS": 0.18, "r²SCAN": 0.14}, "phonon_energy_meV": {"HSE06": 16, "DD-r²SCAN": 16, "HISS": 17, "r²SCAN": 15}, "Huang_Rhys_factor": {"HSE06": 9.1, "DD-r²SCAN": 9.4, "HISS": 10.0, "r²SCAN": 8.4}}], "electron_capture": {"reaction": "As_Ga–v_Ga(-1) + e⁻ → As_Ga–v_Ga(-2)", "centre": "repulsive", "energy_released_eV": {"HSE06": 0.1, "DD-r²SCAN": 0.18, "HISS": 0.26, "r²SCAN": 0.01}, "barrier_on_the_curves_eV": {"HSE06": 0.0, "DD-r²SCAN": 0.0, "HISS": 0.01, "r²SCAN": 0.03}, "Marcus's_barrier_eV": {"HSE06": 0.0, "DD-r²SCAN": 0.0, "HISS": 0.01, "r²SCAN": 0.03}, "emitted_light_eV": {"HISS": 0.07}, "absorbed_light_that_frees_the_carrier_eV": {"HSE06": 0.27, "DD-r²SCAN": 0.35, "HISS": 0.45, "r²SCAN": 0.16}, "direct_multiphonon_cross_section_at_300_K_cm²": {"HSE06": 3.5e-15, "DD-r²SCAN": 6.6e-15, "HISS": 6.2e-15, "r²SCAN": 6.5e-16}, "its_range_among_the_hybrids_in_decades": 0.3, "in_HSE06": {"coupling_eV_per_u½Å": 0.034, "coupling_taken_at": "As_Ga–v_Ga(-2)", "Sommerfeld_factor_at_300_K": 0.24, "coefficient_at_300_K_cm³_per_s": 1.7e-07, "cross_section_cm²": {"150 K": 3.4e-15, "450 K": 3.2e-15}, "its_activation_energy_near_300_K_eV": 0.0}}, "hole_capture": {"reaction": "As_Ga–v_Ga(-2) + h⁺ → As_Ga–v_Ga(-1)", "centre": "attractive", "energy_released_eV": {"HSE06": 1.25, "DD-r²SCAN": 1.17, "HISS": 1.46, "r²SCAN": 0.94}, "barrier_rests_on_an_extended_curve_in": "HSE06, DD-r²SCAN, HISS and r²SCAN", "barrier_on_the_curves_eV": {"HSE06": 2.43, "DD-r²SCAN": 1.92, "HISS": "over 2.5", "r²SCAN": "1.1 to 1.8, by where the extension begins"}, "Marcus's_barrier_eV": {"HSE06": 1.86, "DD-r²SCAN": 1.55, "HISS": 2.15, "r²SCAN": 1.15}, "emitted_light_eV": {"HSE06": 1.08, "DD-r²SCAN": 1.0, "HISS": 1.27, "r²SCAN": 0.8}, "its_width_at_0_K_eV": {"HSE06": 0.13, "DD-r²SCAN": 0.13, "HISS": 0.14, "r²SCAN": 0.12}, "absorbed_light_that_frees_the_carrier_eV": {"DD-r²SCAN": 1.33, "HISS": 1.65}, "doubts_on_the_cross_section": "In HSE06 the capture releases over three times its relaxation energy, where one vibration gives far too little, and other routes usually take over. An attractive centre often captures much faster through its hydrogen-like states.", "direct_multiphonon_cross_section_at_300_K_cm²": {"HSE06": "under 1e-24", "DD-r²SCAN": "under 1e-24", "HISS": "under 1e-24"}, "in_HSE06": {"coupling_eV_per_u½Å": 0.0049, "coupling_taken_at": "As_Ga–v_Ga(-1)", "Sommerfeld_factor_at_300_K": 8.7}}, "agreement_between_methods": {"the_level_lies": {"in the gap's upper half": "HSE06, DD-r²SCAN, HISS and r²SCAN"}, "the_lower_barrier_on_the_curves_is": {"the electron's": "HSE06, DD-r²SCAN and HISS"}, "the_electron's_capture_is": {"not inverted": "HSE06 and r²SCAN", "inverted": "DD-r²SCAN and HISS"}, "the_hole's_capture_is": {"inverted": "HSE06, DD-r²SCAN, HISS and r²SCAN"}, "range_of_λ_among_the_hybrids_as_percent_of_its_mean": 18}, "atoms_in_HSE06": {"orbital_that_takes_the_carrier": "By Löwdin's projections at x = 0.5 and one k-point, which can make like atoms differ, it has 16% on As1 (mostly s), 15% on As8 (mostly p), 12% on As7 (mostly p), 12% on As6 (mostly p) and 10% on As2 (mostly p), and 12% on the half of the atoms that is furthest from the defect.", "bonds_and_near_distances_that_change_most_Å_from_-1_to_-2": ["As8–As1 2.486 → 2.580", "As6–As1 2.480 → 2.541", "As7–As1 2.480 → 2.541", "Ga1–As7 2.558 → 2.506", "As6–Ga2 2.558 → 2.506", "Ga3–As8 2.502 → 2.456", "As2–As3 3.459 → 3.485"], "shortest_distances_between_a_vacancy's_neighbours_Å": ["As–As 3.46 → 3.48 (4.01 in the perfect crystal)", "As–As 3.50 → 3.51 (4.01 in the perfect crystal)", "As–As 3.50 → 3.51 (4.01 in the perfect crystal)", "As–As 3.51 → 3.51 (4.01 in the perfect crystal)", "As–As 3.51 → 3.51 (4.01 in the perfect crystal)", "As–As 3.55 → 3.55 (4.01 in the perfect crystal)"], "columns": "atom | place at x = 0, in Å from the defect's middle | move to x = 1, in Å | moments at x = 0 and 1, in μB | Bader charges likewise", "nearest_atoms": ["As1 | 1.40 0.04 1.40 | 0.01 -0.02 0.01 | 0.00 0.09 | 0.04 0.12", "As2 | -0.17 1.17 -0.17 | 0.01 0.00 0.01 | 0.00 0.10 | -0.29 -0.36", "As3 | -2.61 1.25 -2.61 | -0.01 -0.03 -0.01 | 0.00 0.02 | -0.65 -0.64", "As4 | -0.17 -1.27 -2.68 | 0.01 -0.01 0.00 | 0.00 0.00 | -0.63 -0.63", "As5 | -2.68 -1.27 -0.17 | 0.00 -0.01 0.01 | 0.00 0.00 | -0.63 -0.63", "As6 | 2.81 -1.45 0.01 | 0.02 -0.04 -0.07 | 0.00 0.13 | -0.54 -0.61", "As7 | 0.01 -1.45 2.81 | -0.07 -0.04 0.02 | 0.00 0.13 | -0.54 -0.61", "As8 | 2.88 1.38 2.88 | 0.04 0.09 0.04 | 0.00 0.17 | -0.56 -0.64", "Ga1 | -1.52 -2.81 1.28 | -0.01 -0.01 0.03 | 0.00 0.01 | 0.76 0.76", "Ga2 | 1.28 -2.81 -1.52 | 0.03 -0.01 -0.01 | 0.00 0.01 | 0.76 0.76", "Ga3 | 1.39 2.82 4.28 | 0.03 0.02 0.02 | 0.00 0.02 | 0.80 0.80"]}, "curves_in_HSE06": {"columns": "x | Q in u½Å | the cell's energy in eV above its own minimum, of As_Ga–v_Ga(-1) | of As_Ga–v_Ga(-2). Brackets mark a point that the curve leaves out, as one charge's electrons are changing their state there or before it, and a dash one that wasn't obtained.", "points": ["-3.87 | -8.23 | 2.619 | –", "-2.90 | -6.17 | 1.416 | (2.110)", "-1.95 | -4.14 | 0.614 | (1.208)", "-0.97 | -2.06 | 0.146 | 0.540", "0.00 | 0.00 | 0.000 | 0.140", "0.25 | 0.53 | 0.009 | 0.079", "0.50 | 1.06 | 0.037 | 0.035", "0.75 | 1.60 | 0.083 | 0.009", "1.00 | 2.13 | 0.147 | 0.000", "2.00 | 4.26 | 0.571 | 0.139", "3.07 | 6.54 | 1.311 | 0.598", "4.18 | 8.89 | 2.355 | 1.397", "5.35 | 11.38 | (3.647) | 2.596"]}, "host_crystal": {"primitive_cell_Å": ["2.8340 -2.8341 0.0000", "-2.8340 0.0000 -2.8340", "2.8340 2.8341 0.0000"], "supercell_matrix": [[3, 6, 3], [3, 0, 3], [3, 0, -3]], "nearest_image_Å": 17, "means_over_directions_in_r²SCAN": {"optical_permittivity": 11.67, "static_permittivity": 13.6, "mean_longitudinal_optical_phonon_meV": 36}, "masses_of_one_band_and_valley_in_HSE06": {"electron": {"density_of_states": 0.061, "harmonic_mean": 0.061}, "hole": {"density_of_states": 0.58, "harmonic_mean": 0.13}}}, "notes_on_the_results": {"notes_with_values_in_HSE06_unless_they_name_another_method": ["In r²SCAN the range of the hole's barrier includes an extension from a point at which two orbitals seem to mix, which tends to be too high.", "In this host bonds that should be equal can come out slightly unequal. "]}, "run_times": ["HSE06 relaxation and search for lower electronic states in our DFT code, 3 runs (215 atoms): 24 to 38 s each on one H100.", "HSE06 in our DFT code: both charges' relaxations, the points of both curves, and the searches for lower electronic states (215 atoms): 231 s on one H100.", "HSE06 relaxation of the perfect supercell, and band edges in the primitive cell, in our DFT code (216 atoms): 13 s on one H200.", "HSE06 electron–phonon couplings with the band edges in our DFT code (215 atoms): 171 s on one H100.", "DD-r²SCAN in our DFT code: both charges' relaxations, the points of both curves, and the searches for lower electronic states (215 atoms): 305 s on one H100.", "DD-r²SCAN relaxation of the perfect supercell, and band edges in the primitive cell, in our DFT code (216 atoms): 17 s on one H100.", "HISS in our DFT code: both charges' relaxations, the points of both curves, and the searches for lower electronic states (215 atoms): 282 s on one H100.", "HISS relaxation of the perfect supercell, and band edges in the primitive cell, in our DFT code (216 atoms): 24 s on one H100.", "r²SCAN in our DFT code: both charges' relaxations, the points of both curves, and the searches for lower electronic states (215 atoms): 2,161 s on 32 vCPUs (AMD EPYC 9755).", "r²SCAN relaxation of the perfect supercell, and band edges in the primitive cell, in our DFT code (216 atoms): 34 s on 32 vCPUs (AMD EPYC)."]}